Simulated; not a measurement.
{"material": "amorphous Ge₅₀Si₁₁Se₃₉", "nominal_atomic_percent": {"Ge": 50.0, "Se": 39.0, "Si": 11.0}, "how_its_cells_were_made": "A learned potential (a NEP) cooled 6 melts of about 100 atoms (starting temperature 1200 K) at 0.7 K/ps, under 0.3 GPa, and another, PET-MAD, annealed them. VASP, in r²SCAN+rVV10 without spin, then relaxed each glass's atoms and volume at 0 K. The melts were cooled under a load, which was chosen to bring six trial glasses near their measured densities. So fast a quench leaves more disorder than a real glass has, and the composition may really crystallise or unmix.", "cell": "Number 2 of 6. One cell's values scatter about the glass's.", "atoms_in_the_cell": {"Ge": 50, "Se": 39, "Si": 11}, "structure": {"method": "A learned potential's quench, last relaxed in r²SCAN+rVV10 by our DFT code.", "cubic_cell_side_angstrom": 13.804, "positions_angstrom": {"Ge": [[10.88, 6.29, 4.69], [13.3, 7.35, 12.24], [5.92, 9.94, 2.39], [12.31, 1.57, 1.05], [2.41, 12.05, 6.72], [9.27, 1.11, 2.74], [10.82, 4.49, 1.85], [3.68, 0.79, 12.99], [2.49, 10.54, 0.21], [11.8, 12.17, 3.53], [10.23, 10.3, 3.55], [7.84, 11.14, 3.41], [9.58, 9.63, 11.7], [7.42, 12.99, 11.85], [6.89, 4.53, 2.31], [4.43, 11.55, 1.25], [4.4, 5.55, 11.41], [0.39, 3.62, 4.61], [4.3, 6.95, 1.25], [10.98, 8.92, 1.59], [6.71, 6.73, 11.72], [1.2, 0.34, 7.2], [10.35, 1.96, 4.79], [11.92, 0.14, 5.19], [8.74, 3.11, 1.41], [7.8, 6.72, 1.71], [3.68, 12.94, 3.11], [11.72, 3.94, 4.12], [1.52, 2.16, 11.44], [6.97, 0.5, 5.9], [10.11, 6.78, 2.42], [8.72, 11.68, 8.43], [4.32, 9.4, 4.2], [2.71, 8.1, 2.87], [11.58, 12.89, 7.36], [4.17, 11.7, 5.11], [3.35, 9.08, 12.08], [1.35, 13.57, 3.25], [4.4, 3.2, 4.58], [10.86, 10.51, 7.81], [7.39, 13.63, 3.57], [12.26, 10.51, 9.96], [1.06, 9.66, 1.99], [13.11, 9.1, 0.35], [5.65, 13.44, 0.21], [6.28, 8.28, 0.62], [0.32, 1.14, 5.02], [7.23, 9.14, 11.21], [10.79, 9.18, 5.73], [6.16, 12.09, 6.47]], "Se": [[13.42, 13.4, 8.82], [5.41, 0.84, 2.48], [4.01, 2.56, 11.49], [12.75, 11.37, 13.24], [5.0, 7.77, 5.83], [8.64, 6.05, 13.19], [6.0, 13.51, 9.83], [10.05, 0.7, 8.44], [1.32, 5.1, 10.02], [3.26, 10.95, 8.74], [2.85, 6.79, 13.11], [6.21, 10.9, 12.42], [12.67, 7.91, 4.86], [6.74, 3.97, 4.59], [4.35, 7.28, 9.55], [1.13, 8.82, 10.76], [4.81, 1.38, 6.21], [7.61, 2.9, 11.24], [12.32, 4.8, 13.73], [10.79, 13.38, 1.56], [3.62, 4.69, 6.97], [1.38, 7.76, 7.35], [7.91, 6.29, 9.6], [7.65, 10.4, 5.71], [9.29, 9.93, 0.23], [0.48, 10.81, 5.81], [11.07, 4.17, 10.07], [6.91, 9.75, 8.9], [8.18, 3.73, 7.55], [13.51, 4.09, 6.96], [11.29, 8.2, 10.82], [1.92, 6.24, 4.12], [9.47, 7.25, 6.35], [11.89, 1.34, 12.41], [4.73, 4.53, 1.3], [2.01, 2.08, 0.44], [2.44, 1.87, 8.63], [10.0, 11.84, 10.76], [2.06, 13.31, 11.57]], "Si": [[0.61, 0.36, 1.07], [0.35, 11.41, 3.56], [2.12, 7.2, 9.4], [2.98, 6.73, 6.06], [8.9, 3.69, 12.94], [8.94, 1.71, 6.75], [8.79, 4.19, 9.71], [5.47, 11.61, 8.71], [11.11, 3.48, 12.26], [1.67, 3.96, 8.01], [1.03, 12.33, 13.45]]}}, "density": {"method": "The volume that VASP's r²SCAN+rVV10 gave after the learned potential's quench.", "known_error": "It was about 4% under the measured density in 32 chalcogenide glasses and films.", "g_per_cm3": 4.43}, "thermal_conductivity": {"method": "Calculated by the harmonic theory of Allen and Feldman, in r²SCAN+rVV10 without spin, by our plane-wave PAW DFT code. That relaxed the cell's atoms again at its volume, to 0.003 eV/Å, and found its force constants by perturbation theory, at 300 eV and Γ. They were interpolated to 4×4×4 wavevectors, with the long-ranged forces of the Born charges. A mode's diffusivity sums its couplings to the others by the heat flux, and we gave that sum's delta function a Gaussian's standard deviation of 0.5 meV, which is four spacings of the lower half of the modes. The modes have Bose–Einstein statistics, and the structure is frozen at every temperature. Anharmonicity, the long free paths of sound waves, any electrons' heat and a film's interfaces are left out.", "known_error": "It usually reads low, and it failed its check on changes. For about 35 chalcogenide glasses and films at room temperature, it gave a median of about 0.75 of the measured value, and 0.6 to 1.15 for eight in ten. Most bulk selenides read about 0.7, as did Ge₂Sb₂Te₅, the best-measured film, while one laboratory's films and two Te-rich glasses mostly read high. It followed the changes among bulk Ge–Ga–Se glasses, but among like tellurides it did worse than assuming none. Other temperatures are unchecked, and many such glasses soften or crystallise below 600 K.", "at_300_k_w_per_m_k": 0.201, "along_x_y_and_z_at_300_k_w_per_m_k": [0.193, 0.198, 0.212], "by_temperature_w_per_m_k": {"100 K": 0.173, "150 K": 0.189, "200 K": 0.196, "250 K": 0.199, "300 K": 0.201, "400 K": 0.203, "500 K": 0.204, "600 K": 0.205}}, "dielectric_response": {"method": "Perturbation theory in r²SCAN+rVV10 by our DFT code, on one shifted k-point, with the ions' part from the harmonic modes at Γ. One soft mode can dominate that part in a cell.", "known_error": "These weren't checked against measurements, and defect levels in a quenched cell's gap can inflate them. In 99 chalcogenide cells the electronic constant was a median 6% above that of a method in VASP, and the static one 9%. In this cell, the program warned that the k-points may be too few for this response.", "electronic_dielectric_constant": 10.5, "static_dielectric_constant": 15.8, "mean_born_charges_e": {"Ge": 0.97, "Se": -1.79, "Si": 1.92}}, "run_times": ["r²SCAN+rVV10 relaxation, perturbation theory with a field and Allen–Feldman sums in our DFT code (100 atoms): 808 s on 16 vCPUs (AMD EPYC)."]}